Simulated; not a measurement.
{"formula": "Ag3VO4", "space_group": "Pmn2_1", "property": "effective masses", "method": {"name": "r²SCAN without spin–orbit coupling or phonons, as the bare bands' conductivity masses, averaged over each edge's carriers at 300 K", "program": "The DFT code and BoltzTraP2 26.3.1"}, "notes": ["A carrier's mass is the harmonic mean over directions.", "The distance to the next band is the least at one k-point, among the states within 0.1 eV of the edge.", "Coordinates of k are in the reciprocal axes of the conventional cell.", "The remaining notes are on the crystal's structure and ground state.", "r²SCAN puts Cu's and Ag's filled d levels too high, so such a compound's gap is typically 0.8 to 1.5 eV too narrow, and can close."], "caution": "Some of these results are doubtful; see the notes after them.", "values": {"electron_mass_mₑ": 1.1, "electron_masses_by_direction_mₑ": {"along a": 0.95, "along c": 1.1, "along b": 1.2}, "electron_density_of_states_mass_mₑ": 1.1, "effective_density_of_conduction_states_at_300_K_per_cm3": 2.9e+19, "conduction_bottom_at": "Γ", "distance_to_the_next_conduction_band_eV": 1.46, "hole_mass_mₑ": 1.9, "hole_masses_by_direction_mₑ": {"along c": 1.1, "along a": 2.0, "along b": 6.1}, "hole_density_of_states_mass_mₑ": 3.5, "effective_density_of_valence_states_at_300_K_per_cm3": 1.6e+20, "valence_top_at": "near k = (0.42, 0.5, 0)", "distance_to_the_next_valence_band_eV": 0.0}, "structure": {"cell": {"a": 6.815, "b": 5.54, "c": 6.216}, "sites": [["Ag", "2a", 0, 0.1823, 0], ["Ag", "4b", 0.2081, 0.7013, 0.0076], ["V", "2a", 0, 0.8273, 0.5543], ["O", "2a", 0, 0.1245, 0.6394], ["O", "2a", 0, 0.8218, 0.2812], ["O", "4b", 0.21, 0.6838, 0.6485]], "relaxed_in": "r²SCAN", "starting_structure": "a calculated one from the Alexandria database"}, "ground_state": {"method": "r²SCAN", "program": "dft", "energy_above_hull_meV_per_atom": 21, "magnetic_order": "none"}, "notes_on_the_results": {"notes": ["The gap of these bands, 1.09 eV, is well under HSE06's with spin–orbit coupling, 2.07, so their edges may be other states than the real ones, or have other shapes.", "The remaining notes are on the crystal's structure and ground state.", "The crystal lies 21 meV per atom above another structure of this formula, a measured one (COD 4001677) in space group C2/c."], "on_the_method": {"known_error": "These bands' gap is far from HSE06's, which our tests don't cover, and a light band's mass can then be off by a factor of two or more."}}, "run_times": {"this_property": ["r²SCAN single point with band energies, 6 runs (16 atoms, 48 k-points): from 9 s (bands at 54 k-points) to 44 s (bands at 320 k-points) on 16 vCPUs (AMD EPYC), summing to 2.5 min.", "r²SCAN single point with band energies (16 atoms, 48 k-points, bands at 1 k-point): 13 s on 4 vCPUs (AMD EPYC).", "BoltzTraP2, band interpolation and Boltzmann transport (16 atoms, 5 bands, 557 irreducible k-points): 17 s on 4 vCPUs (AMD EPYC).", "Together these used 43 vCPU-minutes."]}}